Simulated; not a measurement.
{"formula": "Er2O2S", "space_group": "P-3m1", "property": "lattice thermal conductivity", "of": {"temperature_K": 300}, "method": {"name": "the phonons' Boltzmann equation with three-phonon, four-phonon and isotope scattering, and wave-like tunnelling between branches, on forces from r²SCAN", "program": "Our DFT code, phono3py 4.13 and FourPhonon 1.3, with our own scripts for the force constants", "known_error": "In our test of r²SCAN near 300 K on 44 crystals that are bonded in three dimensions, it lay typically 13% above single crystals' measured values and 50% above polycrystals', and one in ten was off by a factor of 2."}, "notes": ["The crystal is taken as perfectly ordered, and any mixing of its elements on one kind of site, as in a solid solution, would usually lower the conductivity, and greatly if their masses differ widely.", "The conductivity is a mean over directions, for the perfect lattice as it is at 0 K, whether or not that survives to this temperature.", "The force constants were fitted to the forces in 114 randomly displaced supercells, with Born charges found by perturbation theory in our DFT code with r²SCAN.", "The strongest bonds set the cubic forces' share, which says little of a loosely held atom.", "The carriers' medians are weighted by the heat that each mode carries, and that of the free path needn't be the product of the other two. These medians follow whichever modes still carry the heat, so more scattering can raise them.", "Branches are counted from the lowest at each wavevector.", "The phonons' mesh has 2,601 wavevectors, and a listed mode's share of the heat is that of all its equivalent wavevectors together. The modes nearest Γ also stand for the longer waves that the mesh misses, so their shares, and those of the lowest frequencies, depend on the mesh.", "Tunnelling between branches is in the conductivity, and is left out of the shares of the heat and of the medians.", "The grains' walls are taken to scatter every phonon. The values by axis within one grain have the bulk crystal's tunnelling.", "The 4f levels of Er, which scatter phonons and hold heat in a real crystal, are left out.", "Wavevectors q are in the reciprocal axes of the conventional cell.", "Our tests of these vibrations against measurement had no crystal with a partly filled 4f shell in the core.", "The remaining notes are on the crystal's structure and ground state.", "Er is calculated as trivalent, with its 4f electrons held in the core, so their moment and levels are left out. Its PAW file is pslibrary's, regenerated with an added f projector that was set by agreement with VASP.", "The gap in r²SCAN is usually too narrow, but the 4f levels that are left out, above all Pr's and Tb's, can really lie inside a wide gap, and make the real one narrower still."], "structure": {"cell": {"a": 3.739, "c": 6.522}, "sites": [["Er", "2d", "1/3", "2/3", 0.2836], ["O", "2d", "1/3", "2/3", 0.6289], ["S", "1a", 0, 0, 0]], "relaxed_in": "r²SCAN", "starting_structure": "a calculated one from the Materials Project"}, "values": {"conductivity_W_per_m_K": 16, "conductivity_by_axis_W_per_m_K": {"a": 18, "b": 18, "c": 12}, "isotopically_pure_conductivity_W_per_m_K": 16, "conductivity_in_100_nm_grains_W_per_m_K": 8.8, "conductivity_by_axis_within_one_100_nm_grain_W_per_m_K": {"a": 11, "b": 11, "c": 5.0}, "frequency_below_which_heat_is_carried_in_100_nm_grains_cm-1": {"50%": 93, "90%": 187}, "percent_of_heat_by_the_lowest_three_branches_in_100_nm_grains": 70, "lattice_thermal_diffusivity_mm2_per_s": 7.2, "isochoric_heat_capacity_MJ_per_m3_K": 2.21, "heat_carriers": {"median_free_path_nm": 59, "median_speed_km_per_s": 2.6, "median_lifetime_ps": 23, "percent_of_heat_capacity_that_carries_half_the_heat": 2.0}, "frequency_below_which_heat_is_carried_cm-1": {"50%": 70, "90%": 148}, "percent_of_heat_by_frequency_cm-1": {"0 to 20": 3, "20 to 40": 20, "40 to 60": 16, "60 to 80": 17, "80 to 100": 17, "100 to 120": 10, "120 to 140": 5, "140 to 160": 3, "160 to 180": 2, "180 to 200": 1, "over 200": 5}, "percent_of_heat_by_branch": {"1": 27, "2": 24, "3": 31, "4": 6, "5": 5, "6": 2, "7 to 15": 5}, "modes_that_carry_the_most_heat": [{"branch": 3, "at": "q = (1/17, 0, 0)", "equivalent_wavevectors": 6, "frequency_cm-1": 32, "speed_km_per_s": 5.2, "lifetime_ps": 130, "percent_of_heat": 5.0}, {"branch": 3, "at": "q = (0, 0, 1/9)", "equivalent_wavevectors": 2, "frequency_cm-1": 29, "speed_km_per_s": 5.1, "lifetime_ps": 380, "percent_of_heat": 4.8}, {"branch": 1, "at": "q = (1/17, 0, 0)", "equivalent_wavevectors": 6, "frequency_cm-1": 17, "speed_km_per_s": 2.8, "lifetime_ps": 230, "percent_of_heat": 2.5}, {"branch": 3, "at": "q = (1/17, 0, 1/9)", "equivalent_wavevectors": 6, "frequency_cm-1": 45, "speed_km_per_s": 5.2, "lifetime_ps": 76, "percent_of_heat": 2.5}, {"branch": 1, "at": "q = (0, 1/17, 1/9)", "equivalent_wavevectors": 6, "frequency_cm-1": 25, "speed_km_per_s": 3.0, "lifetime_ps": 190, "percent_of_heat": 2.0}, {"branch": 3, "at": "q = (1/17, 1/17, 1/9)", "equivalent_wavevectors": 12, "frequency_cm-1": 62, "speed_km_per_s": 4.8, "lifetime_ps": 36, "percent_of_heat": 1.6}, {"branch": 2, "at": "q = (1/17, 0, 1/9)", "equivalent_wavevectors": 6, "frequency_cm-1": 25, "speed_km_per_s": 3.0, "lifetime_ps": 130, "percent_of_heat": 1.4}, {"branch": 3, "at": "q = (0, 1/17, 1/9)", "equivalent_wavevectors": 6, "frequency_cm-1": 43, "speed_km_per_s": 5.0, "lifetime_ps": 43, "percent_of_heat": 1.3}], "heat_capacity_weighted_anharmonic_linewidth_percent_of_frequency": 1.1, "cubic_forces_at_classical_thermal_displacements_percent_of_harmonic": 14, "four_phonon_percent_of_heat_carrying_phonons_scattering": 4, "tunnelling_percent_of_conductivity": 1}, "ground_state": {"method": "r²SCAN", "program": "our DFT code", "energy_above_hull_meV_per_atom": 0, "magnetic_order_without_4f_moments": "none"}, "notes_on_the_results": {"notes": ["The conductivity would be 5% higher without four-phonon scattering, and 3% lower in the relaxation-time approximation.", "Our own correction for the longest sound waves, which phono3py's mesh samples poorly, gives 10% of the conductivity.", "By the fitted force constants, the lowest optical mode at Γ is 107 cm⁻¹, moving the atoms mostly perpendicular to c, with 98% of its kinetic energy on Er; and the lowest mode of the waves that double the cell, at A, is 63 cm⁻¹, moving the atoms mostly perpendicular to c, with 93% of its kinetic energy on Er.", "A separate calculation of its harmonic spectrum, by frozen waves, found no imaginary mode at its own wavevectors."]}, "run_times": {"this_property": ["Drawing of randomly displaced supercells: 1 s on 4 vCPUs (AMD EPYC).", "Our DFT code, r²SCAN single point, 118 runs: from 6 s (20 atoms, 2×2×2 k-mesh) to 30 s (30 atoms, 18 k-points) on 4 vCPUs (AMD EPYC), summing to 24 min.", "Our DFT code, r²SCAN DFPT permittivity and Born charges with their ground state (5 atoms, 144 k-points, 144-point k-mesh for the field's response in a reduced basis, 400-point k-mesh for the sum of the electric susceptibility): 56 s on 4 vCPUs (AMD EPYC).", "phono3py and FourPhonon, phonon Boltzmann transport with three-phonon scattering and randomly sampled four-phonon processes, after a fit of force constants to given forces (5 atoms, 2,601 three-phonon q-points): 2.5 min on 16 vCPUs (AMD EPYC).", "Together these used 2.3 vCPU-hours."]}}